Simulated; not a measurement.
{"film": "amorphous Ga–Zn oxide (Ga:Zn = 5:1)", "defect": "an oxygen vacancy", "method": "Plane-wave PAW DFT in VASP 6.6.1, with the potentials In_d, Ga_d_GW, Zn, O and H, at 450 eV, in a periodic amorphous cell of about 72 metal atoms, made self-consistent at the one k-point (¼, ¼, ¼). Each run begins with a rough one in PBEsol, which in a charged cell gives a BRMIX warning, as it starts from neutral atoms. Every run is a single point at a structure that r²SCAN relaxed in our DFT code, in a cell that a learned potential had quenched. A defect's structure is a minimum from a search about one site. It needn't be the lowest there, nor its charge the stable one. The cell has one defect for about 100 O, and a uniform background cancels any charge. Its O are matched to the perfect film's by the least movement, which also names any vacant site, and a distance from the defect is from the nearest of that site and its H. The O K edge is the absorption of X-rays by one O's 1s electron, in the dipole approximation, as the mean of three polarisations. The cell is made self-consistent, without spin, with a whole 1s electron or half of one taken from that O and from the cell, in the meta-GGA r²SCAN or LAK. With that density held, the empty levels are found at four special k-points. A line's energy is its level, plus the cost in total energy of the whole hole in the same functional, plus one constant for each method, which puts crystalline ZnO's highest peak at 537.6 eV, the median of seven published spectra, which span 1.1 eV. Lines are Gaussians, 1 eV wide at half height, and there are no vibrations or excitations of a second electron. Everything is for 528 to 548 eV. The edge is where the cross-section first reaches 0.25 Mb, the mean energy is weighted by it, and a peak is a maximum that stands out by 3% of the highest. An initial-state shift is the depth of r²SCAN's 1s level with no hole, less the mean in the perfect cell. For that, the levels of the half of the atoms that lie furthest from the defect are aligned with the perfect cell's. The O is the hydroxyl's, or at a vacancy the one within 4 Å whose level the vacancy changes most, up or down. It's compared with the O at the same site of the perfect film. A film's spectrum would be the mean over all its O. The initial-state shifts aren't corrected for the charged defect's periodic images or background. In, Ga and Zn count as bonded to O within 2.65, 2.35 and 2.5 Å, and to H within 2.45, 2.2 and 2.25, and H to O within 1.3.", "film's_making": "The film is modelled by 8 cubic, periodic and stoichiometric cells of 174 atoms, with no surface and no hydrogen of their own. A learned potential cooled each from a melt, at 10 K/ps from 1,900 to 700 K, at no pressure. r²SCAN relaxed the cells to zero pressure, though a cube keeps a shear stress of about 1 GPa, and aged them: it put a vacancy (neutral, and +2) or a proton at each O, or a hydride beside each metal atom, relaxed, undid that and relaxed again, and kept any form that was over 0.04 eV lower with no O–O or metal–metal bond. A wider search can still find lower ones. A sputtered or ALD film isn't made so, and its structure may differ.", "known_errors": "At three sites in r²SCAN with a whole hole, a 3×3×3 mesh in place of the four k-points changed the cross-section by 1% on average, and moved the edge and peaks by at most 0.1 eV, though a faint peak can come or go. No larger cell was tried, and no second code has repeated a spectrum.", "lab_check": "Six measured peaks of crystalline β-Ga₂O₃, In₂O₃ and Mg(OH)₂ were compared with our nearest ones. On the scale that we had fixed beforehand, from the highest peaks of ZnO and MgO, r²SCAN's with a whole hole were 1.0 eV off on average, or 30% of the peaks' spacing, which misses our bar of 15%. That matched different peaks of MgO, so after seeing the spectra we set the scale here on ZnO alone. On it the miss is 0.5 eV (15%) with a whole hole in either functional, which is no fresh test. Half a hole does as well on the oxides, but gives no separate first peak in the hydroxide. The heights weren't checked, and we found no measured spectrum of a film like these or of a defect.", "series": "O K edges: oxygen vacancies in amorphous Ga–Zn oxide (Ga:Zn = 5:1)", "cell": {"name": "cell 4, site 169", "atoms_with_no_defect": "Ga60 Zn12 O102", "side_Å": 12.78, "film's_density_g/cm³": 5.2}, "charge": "+2", "metals_about_the_vacant_site_in_the_perfect_film": "Ga3", "atoms_within_4_Å_of_the_defect_or_described_below,_by_their_numbers_in_this_cell,_xyz_in_Å": "the vacant site: 0.00 0.00 0.00; O 132: -2.25 -0.75 0.52; Ga 37: -1.10 -2.22 0.75; O 120: 2.70 0.04 -0.15; Ga 53: -2.40 1.08 0.74; O 78: -1.16 1.57 1.97; O 98: -0.39 -1.36 2.38; Ga 46: 2.25 1.55 0.81; O 127: 1.73 2.33 -0.80; Ga 59: -0.03 0.36 3.00; O 115: 1.39 1.32 2.37; O 129: -2.62 1.73 -0.92; O 172: -1.19 -2.95 -1.10; Ga 11: 2.70 0.71 -1.90; O 103: 1.39 0.95 -3.20; O 163: 0.21 -3.59 0.81; Zn 63: -3.67 -0.03 -1.34", "about_this_form": ["The perfect film here is a lower form of the cell, to which the search for this defect led."], "O": "atom 115", "is": "the most changed O within 4 Å", "neighbours_(and_how_many_O_each_metal_has)": "Ga at 1.80 Å (4 O), Ga at 1.82 Å (5 O), Zn at 2.09 Å (5 O)", "from_the_defect_Å": 3.04, "in_the_perfect_film": "Ga at 1.83 Å (4 O), Ga at 1.84 Å (5 O), Zn at 2.03 Å (5 O)", "moved_from_there_Å": 0.18, "initial-state_shift_in_r²SCAN_eV": -0.59, "of_which_the_change_from_the_perfect_film_eV": -0.5, "absorption_in_the_perfect_film": {"cross-section_in_Mb_at_every_0.5_eV_from_528_eV": {"r²SCAN, whole hole": "0.00 0.00 0.00 0.00 0.00 0.00 0.00 0.02 0.07 0.18 0.40 0.81 1.22 1.19 0.91 0.76 0.76 0.86 0.87 0.72 0.60 0.61 0.71 0.86 0.95 0.85 0.66 0.54 0.46 0.39 0.31 0.27 0.24 0.25 0.28 0.30 0.31 0.31 0.33 0.35 0.35", "r²SCAN, half a hole": "0.00 0.00 0.00 0.00 0.00 0.00 0.01 0.03 0.09 0.17 0.31 0.58 0.89 1.02 0.98 0.84 0.87 1.06 1.06 0.85 0.72 0.73 0.80 0.95 1.14 1.12 0.98 0.82 0.66 0.52 0.42 0.34 0.31 0.33 0.35 0.36 0.33 0.35 0.38 0.40 0.40", "LAK, whole hole": "0.00 0.00 0.00 0.00 0.00 0.00 0.00 0.03 0.08 0.20 0.43 0.84 1.18 1.10 0.87 0.75 0.74 0.85 0.86 0.69 0.57 0.58 0.68 0.82 0.93 0.82 0.62 0.51 0.44 0.38 0.31 0.27 0.25 0.25 0.27 0.30 0.30 0.29 0.31 0.34 0.35"}, "peaks_in_eV_(and_Mb)": {"r²SCAN, whole hole": "534.2 (1.27), 536.8 (0.89), 540.0 (0.95)", "r²SCAN, half a hole": "534.6 (1.03), 536.7 (1.10), 540.2 (1.16)", "LAK, whole hole": "534.1 (1.20), 536.8 (0.88), 540.0 (0.93)"}, "edge_eV": {"r²SCAN, whole hole": 532.7, "r²SCAN, half a hole": 532.81, "LAK, whole hole": 532.64}, "mean_energy_eV": {"r²SCAN, whole hole": 538.67, "r²SCAN, half a hole": 539.12, "LAK, whole hole": 538.65}}, "absorption_with_the_defect": {"cross-section_in_Mb_at_every_0.5_eV_from_528_eV": {"r²SCAN, whole hole": "0.00 0.00 0.00 0.00 0.00 0.00 0.01 0.05 0.14 0.28 0.51 0.77 0.95 1.04 1.05 0.92 0.78 0.75 0.68 0.54 0.45 0.45 0.54 0.63 0.77 0.84 0.73 0.60 0.54 0.48 0.40 0.36 0.37 0.36 0.38 0.41 0.41 0.42 0.43 0.44 0.44", "r²SCAN, half a hole": "0.00 0.00 0.00 0.00 0.00 0.01 0.02 0.06 0.13 0.24 0.42 0.61 0.79 0.93 0.97 0.95 1.00 1.01 0.88 0.66 0.51 0.54 0.64 0.76 0.89 0.98 0.92 0.80 0.69 0.57 0.47 0.44 0.43 0.43 0.46 0.48 0.48 0.48 0.49 0.50 0.53", "LAK, whole hole": "0.00 0.00 0.00 0.00 0.00 0.00 0.03 0.09 0.19 0.34 0.56 0.79 0.92 0.97 0.97 0.86 0.76 0.74 0.64 0.50 0.41 0.42 0.51 0.60 0.75 0.82 0.70 0.59 0.54 0.47 0.39 0.36 0.36 0.35 0.36 0.38 0.40 0.41 0.43 0.44 0.44"}, "peaks_in_eV_(and_Mb)": {"r²SCAN, whole hole": "534.8 (1.06), 540.4 (0.84)", "r²SCAN, half a hole": "536.3 (1.02), 540.5 (0.98)", "LAK, whole hole": "534.7 (0.98), 540.4 (0.82)"}, "edge_eV": {"r²SCAN, whole hole": 532.4, "r²SCAN, half a hole": 532.54, "LAK, whole hole": 532.22}, "mean_energy_eV": {"r²SCAN, whole hole": 539.07, "r²SCAN, half a hole": 539.44, "LAK, whole hole": 539.03}}, "change_from_the_perfect_film_eV": {"edge": {"r²SCAN, whole hole": -0.3, "r²SCAN, half a hole": -0.27, "LAK, whole hole": -0.42}, "mean energy": {"r²SCAN, whole hole": 0.4, "r²SCAN, half a hole": 0.32, "LAK, whole hole": 0.38}}, "run_times": ["r²SCAN ground state, with core levels and field gradients, in VASP, 2 runs (173 to 174 atoms): 418 to 604 s each on 16 vCPUs (AMD EPYC, Intel Xeon).", "r²SCAN single point with a core hole, and its absorption at that density, in VASP, 2 runs (173 to 174 atoms): 1,767 to 1,891 s each on 16 vCPUs (AMD EPYC, Intel Xeon).", "r²SCAN single point with half a core hole, and its absorption at that density, in VASP, 2 runs (173 to 174 atoms): 1,662 to 1,734 s each on 16 vCPUs (AMD EPYC, Intel Xeon).", "LAK single point with a core hole, and its absorption at that density, in VASP, 2 runs (173 to 174 atoms): 1,582 to 1,831 s each on 16 vCPUs (AMD EPYC, Intel Xeon).", "LAK ground state, with core levels and field gradients, in VASP, 2 runs (173 to 174 atoms): 685 to 898 s each on 16 vCPUs (AMD EPYC)."]}